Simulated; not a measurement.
{"material": "amorphous Hf₀.₆Mg₀.₄O₁.₆ on Si", "family": "amorphous insulators on silicon, germanium and other cubic channels", "design": {"channel": "Si", "host": "Hf", "guest": "Mg", "share": 0.4, "nitrogen": 0}, "what": "one periodic stack of amorphous Hf₀.₆Mg₀.₄O₁.₆ and Si(001), with two interfaces", "formula": "Hf27Mg18O88Si88", "method": "A stack is periodic, with two abrupt interfaces on Si(001), and has no native oxide, interlayer, hydrogen or fixed charge. The insulator has just enough extra anions to take the electrons of the faces' cut bonds. The insulator was melted and quenched between the faces by the learned potential PET-MAD, with every mass set to 25 u, under restraints that keep the channel whole, its back bonds free of anions, the anions apart and the film unpolarised. Then r²SCAN relaxed it for up to about eight steps at one k-point, with the channel's inner planes held, and lined up the two sides by the potentials at their atoms. The insulator's edges are medians over 6 cells of the glass alone, which PET-MAD quenched and r²SCAN relaxed. They are from PBE0 with 1/ε∞ of exact exchange, in one snapshot of PET-MAD's zero-point and 300 K vibrations. The channel's edges are HSE06's at r²SCAN's lattice, with the valence edge raised as spin–orbit coupling raises r²SCAN's. The code is our DFT code, but for the channel's lattice and spin–orbit shift and the glass's ε∞, which are VASP's.", "check_against_measurements": {"summary": "This method failed its check, against internal photoemission from one group on 12 channels and photoemission from seven groups on silicon. Between channels, a change in the insulator's conduction edge over the channel's valence edge was 0.68 eV off (root mean square), where 0.5 was allowed and predicting no change gives 0.70. A change of insulator was 0.69 eV off for electrons, against 0.64, and 0.87 for holes, against 0.92. Without silica, both were about twice as far off as predicting no change. Against internal photoemission, the conduction edges of insulators other than silica lay 0.5 eV too low on silicon, on average, and 0.5 eV too high on germanium. Barriers for holes were 0.7 eV too high on average, and Al₂O₃'s and HfO₂'s on silicon 0.9 to 2.3 eV too high. Nine of the alloy channels weren't compared, SiGe among them. The channel's gap, which the barrier for electrons subtracts, is unchecked, as are the density, the permittivity and the bonds.", "properties": {}}, "caveats": ["The potential feels no long-range field, and it sets where the ions near the interface end up, and so the interface's dipole. Melting eight pairs again in r²SCAN moved their mean barriers by up to 0.7 eV, and the standard errors leave that out.", "A stack has a gap if r²SCAN gives it over 0.3 eV at its one k-point. The others are averaged in, and the mean is unsound if they are the majority.", "By our own rule, a cell is partly crystallised if its cations' strongest Bragg peak is over half a perfect crystal's. Glassy ones have 0.15 to 0.4 of it, and some lie between.", "The hybrid's gaps of these glasses can miss those of real films by about 2 eV either way. Silica's is 9.9 eV against a measured 8.9 (Afanas'ev and Stesmans, 2000)."], "against_photoemission": "This very pair wasn't compared. In the check's HfO₂ on Si, the insulator's conduction edge over the channel's valence edge is 0.65 eV below the median of 3 series of measurements (whose values span 0.1 eV), and the barrier for holes is 1.12 eV above the median of 6 series of measurements (whose values span 0.6 eV). In the check's Hf₀.₇Si₀.₃O₂ on Si, the insulator's conduction edge over the channel's valence edge is 0.37 eV below the median of 2 series of measurements (whose values span 0.5 eV), and the barrier for holes is 1.20 eV above the median of 2 series of measurements (whose values span 0.6 eV). In the check's Hf₀.₉Si₀.₁O₂ on Si, the insulator's conduction edge over the channel's valence edge is 0.25 eV below one group's measured value, and the barrier for holes is 0.63 eV above one group's measured value. This design may miss by another amount.", "this_stack": {"electron_barrier_ev": 1.866, "hole_barrier_ev": 3.254, "r2scan_gap_at_one_k_point_ev": 0.372}, "mean_of_all_stacks": {"electron_barrier_ev": 1.627, "hole_barrier_ev": 3.495, "percent_with_a_gap": 100.0}, "partly_crystallised": false, "strongest_bragg_peak_of_the_cations": 0.229, "mean_atom_of_the_channel_faces": {"bonds_to_insulator_anions": 2.0, "bonds_to_insulator_cations": 0.062, "bonds_along_the_face": 0.0, "share_with_under_four_bonds": 0.0}, "largest_force_left_ev_angstrom": 0.189, "quench_ps": 13.8, "structure_from_learned_potential": {"lattice_angstrom": [[10.88, 0.0, 0.0], [0.0, 10.88, 0.0], [0.0, 0.0, 31.942]], "sites_fractional": [["Si", 0.0209, 0.0266, 0.4311], ["Si", 0.2334, 0.2334, 0.4318], ["Si", 0.9779, 0.4796, 0.4249], ["Si", 0.2786, 0.7765, 0.4273], ["Si", 0.488, 0.9836, 0.4309], ["Si", 0.7717, 0.2695, 0.4293], ["Si", 0.5145, 0.5162, 0.4307], ["Si", 0.7399, 0.7126, 0.4291], ["Si", 0.1289, 0.3727, 0.3854], ["Si", 0.3766, 0.1253, 0.3869], ["Si", 0.1285, 0.8823, 0.3861], ["Si", 0.3821, 0.6292, 0.3842], ["Si", 0.624, 0.3753, 0.386], ["Si", 0.8802, 0.1286, 0.3851], ["Si", 0.6335, 0.8729, 0.3886], ["Si", 0.8756, 0.6204, 0.3811], ["Si", 0.0019, 0.2523, 0.3411], ["Si", 0.2523, 0.0029, 0.3417], ["Si", 0.0037, 0.7541, 0.3424], ["Si", 0.2522, 0.5023, 0.3426], ["Si", 0.4998, 0.2501, 0.3428], ["Si", 0.7528, 0.0006, 0.3434], ["Si", 0.5066, 0.7542, 0.3418], ["Si", 0.747, 0.4966, 0.3404], ["Si", 0.125, 0.125, 0.298], ["Si", 0.375, 0.375, 0.298], ["Si", 0.125, 0.625, 0.298], ["Si", 0.375, 0.875, 0.298], ["Si", 0.625, 0.125, 0.298], ["Si", 0.875, 0.375, 0.298], ["Si", 0.625, 0.625, 0.298], ["Si", 0.875, 0.875, 0.298], ["Si", 0.0, 0.0, 0.2555], ["Si", 0.25, 0.25, 0.2555], ["Si", 0.0, 0.5, 0.2555], ["Si", 0.25, 0.75, 0.2555], ["Si", 0.5, 0.0, 0.2555], ["Si", 0.75, 0.25, 0.2555], ["Si", 0.5, 0.5, 0.2555], ["Si", 0.75, 0.75, 0.2555], ["Si", 0.125, 0.375, 0.2129], ["Si", 0.375, 0.125, 0.2129], ["Si", 0.125, 0.875, 0.2129], ["Si", 0.375, 0.625, 0.2129], ["Si", 0.625, 0.375, 0.2129], ["Si", 0.875, 0.125, 0.2129], ["Si", 0.625, 0.875, 0.2129], ["Si", 0.875, 0.625, 0.2129], ["Si", 0.0, 0.25, 0.1703], ["Si", 0.25, 0.0, 0.1703], ["Si", 0.0, 0.75, 0.1703], ["Si", 0.25, 0.5, 0.1703], ["Si", 0.5, 0.25, 0.1703], ["Si", 0.75, 0.0, 0.1703], ["Si", 0.5, 0.75, 0.1703], ["Si", 0.75, 0.5, 0.1703], ["Si", 0.125, 0.125, 0.1277], ["Si", 0.375, 0.375, 0.1277], ["Si", 0.125, 0.625, 0.1277], ["Si", 0.375, 0.875, 0.1277], ["Si", 0.625, 0.125, 0.1277], ["Si", 0.875, 0.375, 0.1277], ["Si", 0.625, 0.625, 0.1277], ["Si", 0.875, 0.875, 0.1277], ["Si", 0.9991, 0.9967, 0.0818], ["Si", 0.2519, 0.2494, 0.0845], ["Si", 0.9963, 0.4991, 0.0848], ["Si", 0.2489, 0.7523, 0.0841], ["Si", 0.4934, 0.0059, 0.0863], ["Si", 0.7552, 0.2483, 0.0834], ["Si", 0.4962, 0.4994, 0.0847], ["Si", 0.7529, 0.7507, 0.0852], ["Si", 0.1181, 0.3689, 0.0432], ["Si", 0.3771, 0.1274, 0.0398], ["Si", 0.1359, 0.879, 0.0387], ["Si", 0.3688, 0.6222, 0.0406], ["Si", 0.6286, 0.3795, 0.0433], ["Si", 0.8718, 0.1205, 0.036], ["Si", 0.6214, 0.8811, 0.0475], ["Si", 0.8777, 0.6279, 0.0407], ["Si", 0.0175, 0.2325, 0.9947], ["Si", 0.2393, 0.0357, 0.9883], ["Si", 0.0317, 0.723, 0.9993], ["Si", 0.2246, 0.5064, 0.0003], ["Si", 0.5334, 0.2341, 0.9991], ["Si", 0.7185, 0.0068, 0.9974], ["Si", 0.5106, 0.7475, 0.0056], ["Si", 0.7207, 0.5331, 0.0007], ["O", 0.9582, 0.0531, 0.9171], ["Mg", 0.1818, 0.5783, 0.498], ["O", 0.2552, 0.6799, 0.7317], ["O", 0.9689, 0.4841, 0.8789], ["O", 0.085, 0.5934, 0.6416], ["O", 0.2521, 0.9249, 0.9536], ["O", 0.2143, 0.415, 0.7949], ["O", 0.0286, 0.9437, 0.7702], ["Mg", 0.0913, 0.5305, 0.8177], ["O", 0.2658, 0.8522, 0.7865], ["O", 0.7625, 0.8262, 0.8793], ["O", 0.8739, 0.3781, 0.4385], ["Mg", 0.9341, 0.1814, 0.7027], ["O", 0.3289, 0.5665, 0.6335], ["Mg", 0.2225, 0.5791, 0.6847], ["O", 0.3302, 0.1307, 0.9522], ["O", 0.3922, 0.0275, 0.6755], ["Hf", 0.8119, 0.071, 0.6015], ["O", 0.5014, 0.3181, 0.9562], ["Mg", 0.3593, 0.4771, 0.8264], ["Hf", 0.199, 0.5004, 0.5881], ["O", 0.0513, 0.3879, 0.598], ["O", 0.9915, 0.2982, 0.9493], ["Mg", 0.8374, 0.8953, 0.506], ["O", 0.7978, 0.1465, 0.6603], ["Mg", 0.6965, 0.5593, 0.6552], ["O", 0.3036, 0.5085, 0.5373], ["Hf", 0.4142, 0.7437, 0.7654], ["Hf", 0.9133, 0.8832, 0.9129], ["Hf", 0.646, 0.9321, 0.8355], ["O", 0.4853, 0.0886, 0.5597], ["Mg", 0.5266, 0.9267, 0.5743], ["Mg", 0.3988, 0.175, 0.603], ["O", 0.8625, 0.3655, 0.6985], ["O", 0.8127, 0.9673, 0.8075], ["Hf", 0.0271, 0.1959, 0.8885], ["O", 0.5219, 0.2433, 0.6472], ["O", 0.1265, 0.4339, 0.7029], ["O", 0.5935, 0.6224, 0.8991], ["O", 0.8369, 0.6562, 0.6339], ["O", 0.6259, 0.6548, 0.9862], ["Mg", 0.4081, 0.3969, 0.5023], ["O", 0.0185, 0.5436, 0.4693], ["O", 0.6016, 0.4608, 0.6943], ["O", 0.79, 0.4997, 0.5378], ["O", 0.9761, 0.116, 0.5822], ["O", 0.5443, 0.8295, 0.801], ["Hf", 0.6859, 0.2924, 0.6717], ["O", 0.0504, 0.238, 0.6606], ["O", 0.0652, 0.1982, 0.7497], ["Hf", 0.2097, 0.313, 0.7463], ["O", 0.8386, 0.18, 0.7568], ["O", 0.0188, 0.8366, 0.8643], ["Mg", 0.5305, 0.2466, 0.8446], ["Hf", 0.5603, 0.4292, 0.759], ["O", 0.3832, 0.8791, 0.4405], ["O", 0.1077, 0.1119, 0.8386], ["Mg", 0.6812, 0.107, 0.7636], ["O", 0.75, 0.9129, 0.9574], ["O", 0.8161, 0.7356, 0.4726], ["O", 0.0743, 0.5955, 0.5484], ["Mg", 0.4235, 0.4019, 0.6488], ["O", 0.2893, 0.3018, 0.4714], ["Hf", 0.5372, 0.907, 0.6739], ["O", 0.653, 0.946, 0.6228], ["Hf", 0.478, 0.6718, 0.6083], ["O", 0.5865, 0.0212, 0.72], ["O", 0.3196, 0.1476, 0.7621], ["O", 0.7261, 0.2169, 0.573], ["O", 0.7373, 0.4674, 0.9557], ["O", 0.4818, 0.778, 0.7115], ["O", 0.9722, 0.7727, 0.956], ["Hf", 0.7489, 0.7879, 0.6002], ["O", 0.6065, 0.2524, 0.7318], ["O", 0.724, 0.2161, 0.4729], ["O", 0.7305, 0.9916, 0.5453], ["Hf", 0.4431, 0.1593, 0.7161], ["Mg", 0.8503, 0.3658, 0.7567], ["Hf", 0.1193, 0.802, 0.7403], ["Hf", 0.1853, 0.7853, 0.84], ["O", 0.2431, 0.0798, 0.608], ["O", 0.8632, 0.7667, 0.5507], ["O", 0.5509, 0.3233, 0.5305], ["O", 0.0601, 0.7096, 0.7955], ["O", 0.6282, 0.6176, 0.4398], ["O", 0.4801, 0.8203, 0.9613], ["Mg", 0.0789, 0.4512, 0.9266], ["Hf", 0.9698, 0.1023, 0.7938], ["O", 0.8895, 0.8953, 0.6253], ["O", 0.5431, 0.0376, 0.4737], ["O", 0.6769, 0.3522, 0.8727], ["O", 0.9656, 0.732, 0.7128], ["O", 0.4592, 0.5742, 0.7809], ["Mg", 0.9286, 0.83, 0.8094], ["Hf", 0.3332, 0.2917, 0.9184], ["O", 0.224, 0.7152, 0.4675], ["O", 0.611, 0.7187, 0.6466], ["O", 0.899, 0.231, 0.8455], ["O", 0.2419, 0.6185, 0.8476], ["Hf", 0.3794, 0.9863, 0.9118], ["O", 0.6216, 0.1179, 0.9822], ["Mg", 0.2835, 0.0743, 0.8212], ["O", 0.7677, 0.4056, 0.6284], ["Hf", 0.6781, 0.3969, 0.5702], ["O", 0.3617, 0.3307, 0.7065], ["O", 0.5992, 0.0981, 0.8186], ["O", 0.9511, 0.4429, 0.7961], ["Hf", 0.1169, 0.2062, 0.6048], ["O", 0.5452, 0.917, 0.8914], ["O", 0.1149, 0.6014, 0.9813], ["Hf", 0.6299, 0.7815, 0.9244], ["Mg", 0.2672, 0.9399, 0.643], ["O", 0.41, 0.8452, 0.6201], ["O", 0.5545, 0.499, 0.6047], ["O", 0.1411, 0.8526, 0.675], ["Hf", 0.995, 0.4211, 0.6587], ["O", 0.9512, 0.9723, 0.4701], ["O", 0.1168, 0.1227, 0.9845], ["O", 0.4327, 0.4053, 0.8822], ["O", 0.3894, 0.1504, 0.8748], ["Hf", 0.6197, 0.1421, 0.5206], ["Hf", 0.5941, 0.4472, 0.915], ["Hf", 0.911, 0.6163, 0.5191], ["O", 0.2848, 0.9274, 0.8646], ["O", 0.4623, 0.3386, 0.7991], ["Hf", 0.9892, 0.7558, 0.6537], ["O", 0.5836, 0.7547, 0.5655], ["O", 0.2556, 0.4324, 0.957], ["Hf", 0.8433, 0.4079, 0.8439], ["O", 0.1698, 0.312, 0.8926], ["O", 0.2848, 0.3293, 0.6047], ["O", 0.7153, 0.4315, 0.7904], ["O", 0.1273, 0.1298, 0.4434]]}, "structure_after_r2scan": {"lattice_angstrom": [[10.88, 0.0, 0.0], [0.0, 10.88, 0.0], [0.0, 0.0, 31.942]], "sites_fractional": [["Si", 0.0209, 0.0283, 0.4323], ["Si", 0.2284, 0.2403, 0.4324], ["Si", 0.976, 0.4808, 0.424], ["Si", 0.2779, 0.7765, 0.4268], ["Si", 0.4861, 0.9841, 0.427], ["Si", 0.7682, 0.273, 0.4299], ["Si", 0.5124, 0.5193, 0.4344], ["Si", 0.738, 0.7136, 0.4276], ["Si", 0.1266, 0.3747, 0.3847], ["Si", 0.3732, 0.1307, 0.387], ["Si", 0.1254, 0.8824, 0.3855], ["Si", 0.3823, 0.6247, 0.3837], ["Si", 0.6188, 0.3794, 0.3859], ["Si", 0.8773, 0.1291, 0.3853], ["Si", 0.6333, 0.8728, 0.387], ["Si", 0.874, 0.6212, 0.3803], ["Si", 0.0009, 0.2512, 0.3416], ["Si", 0.2514, 0.004, 0.3424], ["Si", 0.0027, 0.7538, 0.3421], ["Si", 0.2516, 0.5019, 0.3422], ["Si", 0.4993, 0.2508, 0.3427], ["Si", 0.7529, 0.0005, 0.3429], ["Si", 0.5048, 0.7525, 0.3421], ["Si", 0.7459, 0.4957, 0.3407], ["Si", 0.125, 0.125, 0.298], ["Si", 0.375, 0.375, 0.298], ["Si", 0.125, 0.625, 0.298], ["Si", 0.375, 0.875, 0.298], ["Si", 0.625, 0.125, 0.298], ["Si", 0.875, 0.375, 0.298], ["Si", 0.625, 0.625, 0.298], ["Si", 0.875, 0.875, 0.298], ["Si", 0.0, 0.0, 0.2555], ["Si", 0.25, 0.25, 0.2555], ["Si", 0.0, 0.5, 0.2555], ["Si", 0.25, 0.75, 0.2555], ["Si", 0.5, 0.0, 0.2555], ["Si", 0.75, 0.25, 0.2555], ["Si", 0.5, 0.5, 0.2555], ["Si", 0.75, 0.75, 0.2555], ["Si", 0.125, 0.375, 0.2129], ["Si", 0.375, 0.125, 0.2129], ["Si", 0.125, 0.875, 0.2129], ["Si", 0.375, 0.625, 0.2129], ["Si", 0.625, 0.375, 0.2129], ["Si", 0.875, 0.125, 0.2129], ["Si", 0.625, 0.875, 0.2129], ["Si", 0.875, 0.625, 0.2129], ["Si", 0.0, 0.25, 0.1703], ["Si", 0.25, 0.0, 0.1703], ["Si", 0.0, 0.75, 0.1703], ["Si", 0.25, 0.5, 0.1703], ["Si", 0.5, 0.25, 0.1703], ["Si", 0.75, 0.0, 0.1703], ["Si", 0.5, 0.75, 0.1703], ["Si", 0.75, 0.5, 0.1703], ["Si", 0.125, 0.125, 0.1277], ["Si", 0.375, 0.375, 0.1277], ["Si", 0.125, 0.625, 0.1277], ["Si", 0.375, 0.875, 0.1277], ["Si", 0.625, 0.125, 0.1277], ["Si", 0.875, 0.375, 0.1277], ["Si", 0.625, 0.625, 0.1277], ["Si", 0.875, 0.875, 0.1277], ["Si", 0.0015, 0.9936, 0.0821], ["Si", 0.2537, 0.2478, 0.0843], ["Si", 0.996, 0.4995, 0.0846], ["Si", 0.2486, 0.7515, 0.0842], ["Si", 0.4933, 0.0069, 0.0862], ["Si", 0.7544, 0.2482, 0.0837], ["Si", 0.4964, 0.4984, 0.0848], ["Si", 0.7537, 0.7498, 0.0853], ["Si", 0.1178, 0.3667, 0.0439], ["Si", 0.378, 0.1269, 0.0382], ["Si", 0.1383, 0.8776, 0.0376], ["Si", 0.3678, 0.6201, 0.0408], ["Si", 0.6279, 0.379, 0.0431], ["Si", 0.8716, 0.1169, 0.0378], ["Si", 0.6224, 0.8812, 0.0482], ["Si", 0.877, 0.6277, 0.0396], ["Si", 0.0197, 0.2228, 0.9973], ["Si", 0.2419, 0.0289, 0.9882], ["Si", 0.0289, 0.7264, 0.9982], ["Si", 0.2205, 0.5063, 0.0008], ["Si", 0.5331, 0.2352, 0.9984], ["Si", 0.7178, 0.0076, 0.998], ["Si", 0.5113, 0.7467, 0.0073], ["Si", 0.7188, 0.5319, 0.0003], ["O", 0.9429, 0.0623, 0.9085], ["Mg", 0.1813, 0.5874, 0.499], ["O", 0.2225, 0.6564, 0.7337], ["O", 0.9489, 0.4114, 0.8851], ["O", 0.0646, 0.5815, 0.6386], ["O", 0.2494, 0.9248, 0.9503], ["O", 0.22, 0.4085, 0.7859], ["O", 0.0168, 0.9434, 0.7649], ["Mg", 0.1084, 0.5483, 0.7863], ["O", 0.2548, 0.8564, 0.7782], ["O", 0.756, 0.8279, 0.8798], ["O", 0.8723, 0.3797, 0.4385], ["Mg", 0.9122, 0.1619, 0.6985], ["O", 0.3115, 0.5466, 0.6334], ["Mg", 0.1999, 0.5672, 0.6827], ["O", 0.3308, 0.1292, 0.9508], ["O", 0.3626, 0.0002, 0.6699], ["Hf", 0.7929, 0.053, 0.5982], ["O", 0.5002, 0.3173, 0.9551], ["Mg", 0.3625, 0.469, 0.8212], ["Hf", 0.1783, 0.4923, 0.5885], ["O", 0.0251, 0.3794, 0.5959], ["O", 0.987, 0.2877, 0.9532], ["Mg", 0.8354, 0.8889, 0.5053], ["O", 0.7778, 0.1297, 0.6563], ["Mg", 0.6625, 0.5487, 0.6503], ["O", 0.3174, 0.5498, 0.5458], ["Hf", 0.3983, 0.7254, 0.7662], ["Hf", 0.9109, 0.8889, 0.91], ["Hf", 0.6337, 0.9184, 0.8335], ["O", 0.4711, 0.0772, 0.5545], ["Mg", 0.5008, 0.9116, 0.5689], ["Mg", 0.379, 0.1764, 0.5933], ["O", 0.8383, 0.3454, 0.6969], ["O", 0.8024, 0.9541, 0.8073], ["Hf", 0.0054, 0.216, 0.8834], ["O", 0.5006, 0.2303, 0.6423], ["O", 0.0927, 0.4287, 0.702], ["O", 0.5911, 0.6261, 0.9001], ["O", 0.8104, 0.6441, 0.6338], ["O", 0.6273, 0.6564, 0.9878], ["Mg", 0.4045, 0.4037, 0.5027], ["O", 0.0196, 0.5462, 0.4678], ["O", 0.5748, 0.4433, 0.6894], ["O", 0.7822, 0.4899, 0.5349], ["O", 0.9573, 0.0986, 0.5796], ["O", 0.5335, 0.8138, 0.7984], ["Hf", 0.6688, 0.2743, 0.6684], ["O", 0.0305, 0.2269, 0.6574], ["O", 0.029, 0.2145, 0.749], ["Hf", 0.1916, 0.3001, 0.74], ["O", 0.8151, 0.1494, 0.7504], ["O", 0.0143, 0.8332, 0.8616], ["Mg", 0.5331, 0.235, 0.8427], ["Hf", 0.5608, 0.4091, 0.7558], ["O", 0.382, 0.8801, 0.4371], ["O", 0.0895, 0.1261, 0.8335], ["Mg", 0.6529, 0.0873, 0.7565], ["O", 0.7484, 0.917, 0.9571], ["O", 0.8166, 0.7336, 0.4709], ["O", 0.0662, 0.5851, 0.5464], ["Mg", 0.423, 0.4013, 0.6507], ["O", 0.2766, 0.3163, 0.4722], ["Hf", 0.5054, 0.8783, 0.6679], ["O", 0.6266, 0.9295, 0.6174], ["Hf", 0.4422, 0.6476, 0.5918], ["O", 0.5609, 0.0024, 0.711], ["O", 0.2987, 0.1421, 0.7554], ["O", 0.7123, 0.2066, 0.5717], ["O", 0.7292, 0.4682, 0.9547], ["O", 0.451, 0.761, 0.7101], ["O", 0.974, 0.781, 0.9546], ["Hf", 0.7199, 0.7714, 0.5976], ["O", 0.5779, 0.2328, 0.7259], ["O", 0.7205, 0.2192, 0.4733], ["O", 0.72, 0.9841, 0.5408], ["Hf", 0.4175, 0.1407, 0.7059], ["Mg", 0.8792, 0.3481, 0.7547], ["Hf", 0.1095, 0.807, 0.7339], ["Hf", 0.1819, 0.7939, 0.8324], ["O", 0.226, 0.078, 0.6031], ["O", 0.8495, 0.7532, 0.5503], ["O", 0.5375, 0.315, 0.5298], ["O", 0.0519, 0.7177, 0.7905], ["O", 0.6261, 0.6215, 0.4404], ["O", 0.4793, 0.8206, 0.9638], ["Mg", 0.0726, 0.4324, 0.9306], ["Hf", 0.9441, 0.0928, 0.7914], ["O", 0.8634, 0.8813, 0.6228], ["O", 0.5414, 0.0367, 0.4698], ["O", 0.666, 0.3573, 0.8689], ["O", 0.9513, 0.7295, 0.7102], ["O", 0.4648, 0.5577, 0.7742], ["Mg", 0.9201, 0.8228, 0.8069], ["Hf", 0.33, 0.2918, 0.9179], ["O", 0.2272, 0.7233, 0.469], ["O", 0.5747, 0.7029, 0.6386], ["O", 0.8745, 0.2282, 0.8349], ["O", 0.2714, 0.6397, 0.8278], ["Hf", 0.368, 0.9899, 0.9076], ["O", 0.6239, 0.1202, 0.9825], ["Mg", 0.2673, 0.0925, 0.8194], ["O", 0.7531, 0.3942, 0.6266], ["Hf", 0.6702, 0.3861, 0.5674], ["O", 0.3281, 0.3092, 0.6956], ["O", 0.5864, 0.082, 0.815], ["O", 0.9514, 0.4618, 0.7958], ["Hf", 0.0938, 0.1984, 0.6001], ["O", 0.533, 0.9128, 0.8898], ["O", 0.1118, 0.6023, 0.9817], ["Hf", 0.6246, 0.7861, 0.9256], ["Mg", 0.2437, 0.9256, 0.6323], ["O", 0.3794, 0.8214, 0.6093], ["O", 0.5427, 0.4878, 0.6002], ["O", 0.124, 0.8395, 0.6681], ["Hf", 0.9645, 0.4081, 0.6554], ["O", 0.9532, 0.9713, 0.4713], ["O", 0.1178, 0.1146, 0.9861], ["O", 0.4221, 0.4135, 0.8818], ["O", 0.385, 0.1556, 0.8725], ["Hf", 0.6104, 0.1343, 0.5183], ["Hf", 0.5869, 0.4493, 0.9132], ["Hf", 0.901, 0.6093, 0.5169], ["O", 0.2732, 0.9379, 0.8585], ["O", 0.4635, 0.327, 0.7981], ["Hf", 0.965, 0.7437, 0.6508], ["O", 0.5667, 0.7412, 0.5577], ["O", 0.2501, 0.431, 0.9574], ["Hf", 0.8317, 0.4035, 0.8386], ["O", 0.1655, 0.3013, 0.8939], ["O", 0.2545, 0.3203, 0.5892], ["O", 0.7213, 0.4065, 0.7823], ["O", 0.1264, 0.1322, 0.4439]]}, "definitions": "The barrier for holes is the channel's valence edge less the insulator's, and that for electrons is the insulator's conduction edge less the channel's. By our own rule, the glass's valence edge passes over one filled level for every 20 anions, which in oxides usually puts it 0.2 to 0.7 eV under the highest, and with nitrogen can put it further. Its conduction edge passes over up to as many empty levels that are spread over fewer than ten atoms.", "run_times": ["r²SCAN and HSE06 on the channel's crystal in our DFT code (8 atoms): 26 s on 16 vCPUs (Intel Xeon).", "melt, quench and vibrations of the glass with PET-MAD, 6 runs (104 atoms): 1,534 to 2,556 s each on 4 vCPUs (AMD EPYC).", "r²SCAN relaxation of the glass in our DFT code, 6 runs (104 atoms): 89 to 651 s each on 16 vCPUs (AMD EPYC, Intel Xeon).", "levels of the glass in our DFT code, once with HSE06 and twice with dielectric-dependent PBE0, 6 runs (104 atoms): 507 to 1,567 s each on 16 vCPUs (AMD EPYC, Intel Xeon).", "melt and quench of the insulator on the channel with PET-MAD, 10 runs (221 atoms): 489 to 1,217 s each on 16 vCPUs (AMD EPYC, Intel Xeon).", "r²SCAN relaxation of the stack in our DFT code, 10 runs (221 atoms): 156 to 453 s each on 16 vCPUs (AMD EPYC, Intel Xeon)."]}